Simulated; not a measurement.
{"formula": "NbMnSi", "space_group": "P-62m", "property": "thermal expansion", "method": {"name": "the quasi-harmonic approximation to first order (Grüneisen's relation), by finite displacements in r²SCAN", "program": "The DFT code for the forces and stresses, with our own scripts for the phonons and their sums", "known_error": "In our test of r²SCAN on 24 metals, mostly elements, the mean coefficient near 300 K was typically 10% from the measured one, and nine in ten were within 27%, while along an axis r²SCAN and PBEsol differed by up to 7 × 10⁻⁶/K in seven metals, and by 17 in a layered one."}, "notes": ["The phonons are frozen waves at 2 special wavevectors, in supercells of up to 54 atoms, with the crystal pulled and pushed by up to 0.8%.", "The modes and the stiffness are kept as at 0 K, so above 300 K a real crystal's coefficient usually rises further than these do.", "The full quasi-harmonic approximation, which lets the crystal soften as it swells and here, as a simplification, takes each frequency as a straight line in the strain, is no surer than the first order.", "In our test, a finer set of wavevectors typically moved the Grüneisen parameter of a group of modes by under 0.1, but by up to 0.4, and its mean frequency by up to 6%.", "The listed modes are at the volume of 0 K, and their Grüneisen parameters are for pressure from all sides. A single mode's is less sure than a group's, above all at a low frequency.", "In a metal the axes are much less sure than their mean.", "Left out are defects, melting and other changes of phase, and any anharmonicity beyond the modes' shift with strain.", "The spins are held in their order of 0 K at every temperature, so the change of volume as that order is lost, as in Invar, is left out too, as is their heat capacity.", "Heat's excitation of an ion's low-lying d or f levels isn't calculated, so where such levels are unequally filled the axes can be far off.", "In our test of r²SCAN on magnetic metals, the mean coefficient was 1% too high for Fe, 18% too high for Co, 19% too low for Ni (against values from memory), and 2.4 times the measured one for Cr, which is near its Néel point.", "A mean coefficient is over the directions, and at one temperature unless a range is named. The bulk moduli are Reuss's bound. Those at 0 and 300 K are the static lattice's at those temperatures' volumes, so they have only the softening that comes from swelling. The modes are grouped by frequency, and their Grüneisen parameters are weighted by heat capacity. Those, the thermal pressures and any compliances are at the volume of 0 K with zero-point motion, and the mean coefficient is the thermal pressure over three times the modulus there.", "Wavevectors q are in the reciprocal axes of the conventional cell.", "The remaining notes are on the crystal's structure and ground state.", "A real form can lie above another if it is made at high pressure or temperature. DFT can also misrank two forms, as r²SCAN puts rutile above anatase, and hcp Co above bcc.", "r²SCAN can give a metal moments that are too large, or that the real one lacks, and can choose the wrong order."], "caution": "The crystal's structure or ground state is in some doubt; see the notes after the results.", "values": {"mean_linear_expansion_at_300_K_1e-6_per_K": 7.7, "expansion_by_axis_at_300_K_1e-6_per_K": {"a": 7.3, "b": 7.3, "c": 8.7}, "thermal_pressure_by_axis_at_300_K_MPa_per_K": {"a": 3.5, "b": 3.5, "c": 3.6}, "compliances_at_0_K_per_TPa": {"S11 + S12": 4.33, "S13": -2.23, "S33": 6.77}, "mean_linear_expansion_by_temperature_1e-6_per_K": {"100 K": 3.5, "200 K": 6.6, "300 K": 7.7, "400 K": 8.2, "500 K": 8.5, "700 K": 8.7, "1000 K": 8.9, "1300 K": 9.0}, "mean_linear_expansion_from_300_to_1000_K_1e-6_per_K": 8.6, "fully_quasi_harmonic_expansion_at_300_K_1e-6_per_K": 8.0, "mean_gruneisen_parameter_at_300_K": 1.4, "mean_frequency_by_third_of_the_modes_cm-1": {"lowest": 152, "middle": 219, "highest": 381}, "gruneisen_parameter_by_third_of_the_modes": {"lowest": 1.1, "middle": 1.6, "highest": 1.5}, "part_of_mean_expansion_by_third_of_the_modes_1e-6_per_K": {"lowest": 2.3, "middle": 3.0, "highest": 2.4}, "thermal_pressure_at_300_K_MPa_per_K": 3.6, "zero_point_swelling_percent_of_volume": 0.49, "volume_at_300_K_Å3_per_atom": 14.49, "density_at_300_K_g_per_cm3": 6.72, "static_bulk_modulus_GPa": 157, "bulk_modulus_at_0_K_GPa": 154, "bulk_modulus_at_300_K_GPa": 152, "heat_capacity_at_constant_pressure_at_300_K_J_per_K_mol_atoms": 22.5, "specific_heat_at_300_K_J_per_g_K": 0.383, "electrons_part_of_heat_capacity_J_per_K_mol_atoms": 0.4, "calculated_wavevectors": [{"at": "M", "percent_of_zone": 33.3, "modes_as_cm-1_and_gruneisen_parameter": [[108, 1.0], [115, 0.9], [121, 1.2], [131, 1.2], [153, 0.9], [157, 1.7], [165, 1.6], [172, 1.37], [192, 1.42], [198, 1.9], [206, 1.59], [210, 1.28], [215, 1.39], [218, 1.56], [220, 1.67], [229, 1.53], [231, 1.41], [262, 1.5], [346, 1.51], [356, 1.7], [363, 1.72], [363, 1.62], [383, 1.47], [383, 1.42], [385, 1.56], [393, 1.36], [439, 1.34]]}, {"at": "q = (1/2, 0, 1/3)", "percent_of_zone": 66.7, "modes_as_cm-1_and_gruneisen_parameter": [[110, 0.2], [123, 0.6], [139, 1.1], [154, 1.0], [158, 1.5], [159, 1.3], [170, 1.38], [187, 1.3], [192, 1.63], [196, 1.8], [199, 1.58], [204, 1.69], [204, 1.69], [213, 1.65], [216, 1.66], [235, 1.36], [242, 1.57], [251, 1.63], [364, 1.43], [368, 1.53], [371, 1.57], [371, 1.47], [375, 1.66], [377, 1.62], [386, 1.57], [387, 1.54], [439, 1.37]]}]}, "measured": ["Measured: volume 14.07 Å³/atom (diffraction)."], "structure": {"cell": {"a": 6.495, "c": 3.537}, "sites": [["Nb", "3f", 0.4112, 0, 0], ["Mn", "3g", 0.7503, 0, 0.5], ["Si", "1a", 0, 0, 0], ["Si", "2d", "1/3", "2/3", 0.5]], "relaxed_in": "r²SCAN", "starting_structure": "a measured one from the Crystallography Open Database"}, "ground_state": {"method": "r²SCAN", "program": "dft", "energy_above_hull_meV_per_atom": 11, "magnetic_order": "antiferromagnetic"}, "notes_on_the_results": {"notes": ["The wavevectors were chosen by the learned potential PET-OMat, which gives 8.5 × 10⁻⁶/K for the mean coefficient at 300 K, on a structure that the potential relaxed and DFT didn't. To judge by it, this set may miss the mean coefficient by 0.1 × 10⁻⁶/K, and an axis by 1.1.", "No mode at these wavevectors has a negative Grüneisen parameter.", "In DFT the crystal has no imaginary mode at the wavevectors that were calculated for these numbers, near the volume that zero-point motion gives it. The electrons are smeared by 0.25 eV, which can hide an instability that comes from states near the Fermi level. The crystal is stable throughout the zone in the learned potential PET-OMat, on a structure that the potential relaxed and DFT didn't.", "A separate calculation of its harmonic spectrum, by frozen waves, found no imaginary mode at its own wavevectors.", "The remaining notes are on the crystal's structure and ground state.", "The crystal lies 11 meV per atom above another structure of this formula, one built by analogy with a form of NbFeSi, in space group Pnma.", "In its magnetic order, a distortion shifts atoms by up to 0.02 Å, which is averaged out in the structure that is given."]}, "run_times": {"this_property": ["The learned potential PET-OMat, relaxation, and quasi-harmonic phonons in supercells (9-atom unit cell): 1.9 min on 4 vCPUs (Intel Xeon).", "r²SCAN single point, 96 runs (spin-polarised): from 12 s (18 atoms, 240 k-points) to 4.3 min (54 atoms, 40 k-points) on 16 vCPUs, summing to 2.1 h.", "Together these used 34 vCPU-hours."]}}